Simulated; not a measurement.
{"formula": "U4Ru7Ge6", "space_group": "Im-3m", "property": "magnetic ground state among collinear orders", "method": {"name": "r²SCAN", "program": "dft", "known_error": "On compounds of Ce, Yb and the actinides in our tests, it told rightly whether a magnet has a net moment or is an antiferromagnet in 29 of 41, and gave moments to 30 of 43 that have no magnetic order. Its competing phases and elements may have used any of our builds. Put on one zero, their energies agreed within 0.13 meV per atom in nine of ten, but about one magnetic run in fifty ended in another state."}, "notes": ["The moments are spins alone, and a site's is that within a sphere whose radius is about 0.4 of its atom's shortest bond.", "A label such as Ru1 counts that element's sites, in the structure's order.", "The values with spin–orbit coupling rest on a further run, with no atom moved and the spins started along c. All the others leave it out. A small change in an actinide's spin doesn't show that the coupling matters little.", "The polarisation is averaged over about 0.1 eV.", "A partly filled 5f shell has several states in r²SCAN, and a calculation can end in one that is up to 0.1 eV per atom above the lowest, with another gap and another ranking of the magnetic orders. In our tests, r²SCAN's volumes for metals with moments on uranium ran from 4% too small to 7% too large.", "The moments on uranium are the spins alone, without the orbital moment, which opposes the spin and is usually as large or larger. The real moments on uranium, and their order, may be quite different, and in many such metals they vanish.", "The fillings of the 5f orbitals in these states weren't compared, so some of the difference between them may not be a coupling of the spins.", "DFT can miss strong correlation in the 5f bands of uranium, so the real states at the Fermi level may be quite different.", "r²SCAN can give a metal moments that are too large, or that the real one lacks, and can choose the wrong order."], "caution": "Some of these results are doubtful; see the notes after them.", "structure": {"cell": {"a": 8.338}, "sites": [["U", "8c", 0.25, 0.25, 0.25], ["Ru", "2a", 0, 0, 0], ["Ru", "12d", 0.25, 0, 0.5], ["Ge", "12e", 0.313, 0, 0]], "relaxed_in": "r²SCAN", "starting_structure": "a calculated one from the Open Quantum Materials Database"}, "values": {"magnetic_order": "ferromagnetic", "kind_of_order_is_decided_in_this_method": true, "net_moment_μB_per_formula_unit": 6.63, "magnetisation_T": 0.27, "site_moments_μB": {"U": 1.87, "Ru1": 0.32, "Ru2": -0.35}, "spin_polarisation_at_fermi_level_percent": 60, "with_spin_orbit": {"sizes_of_spin_moments_μB": {"U": 1.61, "Ru": 0.3}, "net_spin_moment_μB_per_formula_unit": 5.64}, "without_it_on_the_same_k_points": {"sizes_of_spin_moments_μB": {"U": 1.86, "Ru": 0.34}, "net_spin_moment_μB_per_formula_unit": 6.54}, "list_of_orders": [{"order": "parallel spins", "energy_meV_per_magnetic_atom": 0}, {"order": "spins opposed in all of the U–U pairs at 4.17 Å and none at 5.90 Å", "energy_meV_per_magnetic_atom": 26}, {"order": "spins opposed in 1/6 of the U–U pairs at 4.17 Å and 1/3 at 5.90 Å", "energy_meV_per_magnetic_atom": 28}, {"order": "spins opposed in 1/3 of the U–U pairs at 4.17 Å and half at 5.90 Å", "energy_meV_per_magnetic_atom": 40}]}, "ground_state": {"method": "r²SCAN", "program": "dft", "energy_above_hull_meV_per_atom": 0}, "notes_on_the_results": {"notes": ["By their coarse meshes of k-points, the list's energies can be several meV off.", "The opposed moments on Ru are too small to count in the order's name, and over 0.5 μB they would make it ferrimagnetic.", "This is the lowest state found from eight collinear starts. The list's distances and energies, per U, are from rougher runs with fewer k-points, on the structure relaxed from parallel spins. With the full k-points, and relaxed only where that promised a gain, the best other state lies 25 meV per U higher. The list leaves out further states, from +49 up."]}}